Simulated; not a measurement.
{"material": "Sb(0001) on LiCl(001) (rock salt structure)", "family": "metal films on oxides and halides", "design": {"metal": "Sb(0001)", "substrate": "LiCl(001)"}, "interface": "Sb(0001) on LiCl(001) (rock salt structure)", "metal_structure": "α-arsenic", "model": "A clean film on a clean face, at 0 K. It is strained to a common cell with at least six of its atoms to a layer, and never to a smaller one or a multiple of that, even where the two lattices match, so it usually meets the face at many different sites. The work of adhesion is the work to part them, or twice the metal's surface energy if that is less. The contact angle follows from it by the Young–Dupré equation.", "method": "r²SCAN+rVV10 with PAW, in the DFT code. The learned potential PET-MAD searched for the face's reconstruction and the film's placing, and DFT relaxed the lowest that it found, with the ceramic's lower half held and the film's outer layers rigid. There is no dipole correction. Each material's crystal, the ceramic's surface energy and the metal's were calculated once beforehand, and aren't among this design's timed runs. The crystals are from the DFT code, and a surface energy whose method isn't given above is from the DFT code.", "check_against_measurements": {"summary": "The work of adhesion was compared with published wetting, mostly read at second hand (Harding 1970, Ogino 1973, Li 1992, Gladkikh 2015, and others). Nearly all is of liquid drops, whose works were divided by 0.78, the median ratio of the liquids' measured tensions to the calculated surface energies. On 46 pairs, changes were 0.73 J/m² off, against 0.84 for predicting none, but changes of substrate alone were no better than predicting none, and Fe, Co and Ni on silica came out about 1 J/m² too low. So the least change is supported only for a change of metal. A single contact angle, fitted to all pairs, does better, at 0.60. Pairs that reacted in the laboratory were left out, though some are allowed here, such as Ti on MgO. The angle was not scored, and the height and the barrier are unchecked. Three pairs that were found later, on Y₂O₃ and BaTiO₃, were missed by 0.4 to 0.6 J/m², and leave those figures nearly as they are. Only 16 of the listed crystals were compared, so the rest are unchecked, as are films of Sb, Bi and compounds.", "properties": {"work of adhesion": {"bar": "missed, with an error in a change of 0.73 J/m² where at most 0.45 was allowed, and 73% of signs right where 80% were needed", "least_change_taken_as_resolved": "0.8 J/m²"}}, "failed": {"a work of adhesion's change between two substrates": "an error in a change of 0.68 J/m², against a bar of 0.45 and 0.60 for predicting no change"}}, "work_of_adhesion_J_per_m2": 0.23, "work_to_part_J_per_m2": 0.23, "work_to_part_before_sides_relax_J_per_m2": 0.23, "work_to_part_by_PET_MAD_J_per_m2": 0.11, "given_back_as_sides_relax_J_per_m2": {"film": 0.0, "ceramic": 0.0}, "contact_angle_degrees": 103, "metal_surface_energy_J_per_m2": 0.3, "ceramic_surface_energy_mean_of_both_faces_J_per_m2": 0.29, "first_layer_above_highest_ceramic_atom_angstrom": 3.31, "first_layer_to_nearest_ceramic_atom": {"Sb–Cl": {"least_angstrom": 3.79, "mean_angstrom": 3.92, "film_atoms": 8, "film_atoms_near_the_least": 8, "near_means_within_angstrom": 0.35}, "Sb–Li": {"least_angstrom": 3.42, "mean_angstrom": 3.59, "film_atoms": 8, "film_atoms_near_the_least": 7, "near_means_within_angstrom": 0.35}}, "in_the_top_angstrom_of_a_cell_of_the_bare_face": "1 Cl and 1 Li", "area_angstrom2": 129.0, "film_principal_strains": [0.0375, -0.0416], "angle_as_laid_between_film_shortest_in_plane_bond_and_face_shortest_repeat_degrees": 0.0, "k_mesh": [4, 2, 1], "electron_barrier_with_HSE06_edges_eV": 4.2, "ceramic_HSE06_gap_on_its_mesh_eV": 7.9, "barrier_range_over_the_middle_atoms_eV": 0.16, "barrier_definition": "The bulk's HSE06 conduction edge, lined up on the electrostatic potential at the slab's middle atoms, less the slab's r²SCAN+rVV10 Fermi level. The range is the span of those atoms' line-ups. That span is between single sites of a thin, relaxed slab, and isn't the mean's error. In 173 test designs the innermost atoms alone moved the mean by at most about 0.25 eV.", "crystals": ["LiCl is indexed in Fm-3m, with a = 5.080 Å, as DFT relaxed it. It started from the Crystallography Open Database's entry 1010326, which PET-MAD relaxed first.", "Sb is indexed in R-3m, with a = 4.328 Å, c = 11.344 Å, as DFT relaxed it. It started from the Crystallography Open Database's entry 9009655, which PET-MAD relaxed first."], "structure_relaxed_by_PET_MAD": {"cell_angstrom": [[7.184, 0.0, 0.0], [0.0, 17.96, 0.0], [0.0, 0.0, 31.554]], "elements": ["Cl", "Cl", "Cl", "Cl", "Cl", "Cl", "Cl", "Cl", "Cl", "Cl", "Li", "Li", "Li", "Li", "Li", "Li", "Li", "Li", "Li", "Li", "Cl", "Cl", "Cl", "Cl", "Cl", "Cl", "Cl", "Cl", "Cl", "Cl", "Li", "Li", "Li", "Li", "Li", "Li", "Li", "Li", "Li", "Li", "Cl", "Cl", "Cl", "Cl", "Cl", "Cl", "Cl", "Cl", "Cl", "Cl", "Li", "Li", "Li", "Li", "Li", "Li", "Li", "Li", "Li", "Li", "Cl", "Cl", "Cl", "Cl", "Cl", "Cl", "Cl", "Cl", "Cl", "Cl", "Li", "Li", "Li", "Li", "Li", "Li", "Li", "Li", "Li", "Li", "Sb", "Sb", "Sb", "Sb", "Sb", "Sb", "Sb", "Sb", "Sb", "Sb", "Sb", "Sb", "Sb", "Sb", "Sb", "Sb", "Sb", "Sb", "Sb", "Sb", "Sb", "Sb", "Sb", "Sb", "Sb", "Sb", "Sb", "Sb", "Sb", "Sb", "Sb", "Sb", "Sb", "Sb", "Sb", "Sb", "Sb", "Sb", "Sb", "Sb", "Sb", "Sb", "Sb", "Sb", "Sb", "Sb", "Sb", "Sb"], "positions_angstrom": [[1.795, 1.793, 5.5], [1.795, 5.385, 5.5], [1.795, 8.977, 5.5], [1.795, 12.569, 5.5], [1.795, 16.161, 5.5], [5.387, 1.793, 5.5], [5.387, 5.385, 5.5], [5.387, 8.977, 5.5], [5.387, 12.569, 5.5], [5.387, 16.161, 5.5], [7.182, 17.957, 5.667], [7.182, 3.589, 5.667], [7.182, 7.181, 5.667], [7.182, 10.773, 5.667], [7.182, 14.365, 5.667], [3.59, 17.957, 5.667], [3.59, 3.589, 5.667], [3.59, 7.181, 5.667], [3.59, 10.773, 5.667], [3.59, 14.365, 5.667], [0.0, 0.0, 8.105], [0.0, 3.592, 8.105], [0.0, 7.184, 8.105], [0.0, 10.776, 8.105], [0.0, 14.368, 8.105], [3.592, 0.0, 8.105], [3.592, 3.592, 8.105], [3.592, 7.184, 8.105], [3.592, 10.776, 8.105], [3.592, 14.368, 8.105], [1.796, 1.796, 8.105], [1.796, 5.388, 8.105], [1.796, 8.98, 8.105], [1.796, 12.572, 8.105], [1.796, 16.164, 8.105], [5.388, 1.796, 8.105], [5.388, 5.388, 8.105], [5.388, 8.98, 8.105], [5.388, 12.572, 8.105], [5.388, 16.164, 8.105], [1.798, 1.798, 10.688], [1.797, 5.388, 10.688], [1.796, 8.982, 10.69], [1.797, 12.573, 10.69], [1.797, 16.167, 10.688], [5.388, 1.798, 10.689], [5.389, 5.391, 10.687], [5.39, 8.982, 10.692], [5.389, 12.572, 10.691], [5.388, 16.164, 10.688], [-0.005, 0.007, 10.712], [-0.004, 3.593, 10.71], [0.002, 7.19, 10.711], [0.004, 10.781, 10.714], [0.001, 14.372, 10.708], [3.596, 0.007, 10.711], [3.596, 3.594, 10.708], [3.589, 7.19, 10.709], [3.587, 10.78, 10.715], [3.591, 14.372, 10.71], [7.182, 17.963, 13.316], [7.182, 3.594, 13.315], [7.189, 7.186, 13.329], [7.188, 10.777, 13.328], [7.188, 14.372, 13.319], [3.597, 17.964, 13.322], [3.597, 3.595, 13.318], [3.591, 7.185, 13.318], [3.588, 10.778, 13.322], [3.592, 14.374, 13.322], [1.8, 1.802, 13.105], [1.797, 5.377, 13.112], [1.799, 8.978, 13.128], [1.799, 12.592, 13.127], [1.797, 16.186, 13.11], [5.392, 1.805, 13.131], [5.39, 5.412, 13.112], [5.39, 8.991, 13.112], [5.39, 12.569, 13.113], [5.39, 16.152, 13.118], [5.409, 15.372, 16.807], [9.001, 13.096, 16.806], [5.411, 19.842, 16.807], [8.99, 17.59, 16.81], [5.404, 24.319, 16.804], [8.994, 22.108, 16.806], [5.395, 28.832, 16.816], [9.004, 26.594, 16.802], [10.144, 15.35, 18.308], [6.554, 13.115, 18.308], [10.144, 19.848, 18.3], [6.548, 17.603, 18.324], [10.142, 24.343, 18.312], [6.55, 22.09, 18.318], [10.137, 28.826, 18.326], [6.554, 26.578, 18.296], [7.6, 15.36, 20.763], [4.008, 13.115, 20.763], [7.6, 19.85, 20.763], [4.008, 17.605, 20.763], [7.6, 24.34, 20.763], [4.008, 22.095, 20.763], [7.6, 28.83, 20.763], [4.008, 26.585, 20.763], [5.206, 15.36, 22.273], [8.798, 13.115, 22.273], [5.206, 19.85, 22.273], [8.798, 17.605, 22.273], [5.206, 24.34, 22.273], [8.798, 22.095, 22.273], [5.206, 28.83, 22.273], [8.798, 26.585, 22.273], [9.995, 15.36, 24.544], [6.403, 13.115, 24.544], [9.995, 19.85, 24.544], [6.403, 17.605, 24.544], [9.995, 24.34, 24.544], [6.403, 22.095, 24.544], [9.995, 28.83, 24.544], [6.403, 26.585, 24.544], [7.6, 15.36, 26.054], [4.008, 13.115, 26.054], [7.6, 19.85, 26.054], [4.008, 17.605, 26.054], [7.6, 24.34, 26.054], [4.008, 22.095, 26.054], [7.6, 28.83, 26.054], [4.008, 26.585, 26.054]]}, "structure_relaxed_by_DFT": {"cell_angstrom": [[7.184, 0.0, 0.0], [0.0, 17.96, 0.0], [0.0, 0.0, 31.554]], "elements": ["Cl", "Cl", "Cl", "Cl", "Cl", "Cl", "Cl", "Cl", "Cl", "Cl", "Li", "Li", "Li", "Li", "Li", "Li", "Li", "Li", "Li", "Li", "Cl", "Cl", "Cl", "Cl", "Cl", "Cl", "Cl", "Cl", "Cl", "Cl", "Li", "Li", "Li", "Li", "Li", "Li", "Li", "Li", "Li", "Li", "Cl", "Cl", "Cl", "Cl", "Cl", "Cl", "Cl", "Cl", "Cl", "Cl", "Li", "Li", "Li", "Li", "Li", "Li", "Li", "Li", "Li", "Li", "Cl", "Cl", "Cl", "Cl", "Cl", "Cl", "Cl", "Cl", "Cl", "Cl", "Li", "Li", "Li", "Li", "Li", "Li", "Li", "Li", "Li", "Li", "Sb", "Sb", "Sb", "Sb", "Sb", "Sb", "Sb", "Sb", "Sb", "Sb", "Sb", "Sb", "Sb", "Sb", "Sb", "Sb", "Sb", "Sb", "Sb", "Sb", "Sb", "Sb", "Sb", "Sb", "Sb", "Sb", "Sb", "Sb", "Sb", "Sb", "Sb", "Sb", "Sb", "Sb", "Sb", "Sb", "Sb", "Sb", "Sb", "Sb", "Sb", "Sb", "Sb", "Sb", "Sb", "Sb", "Sb", "Sb"], "positions_angstrom": [[1.795, 1.793, 5.5], [1.795, 5.385, 5.5], [1.795, 8.977, 5.5], [1.795, 12.569, 5.5], [1.795, 16.161, 5.5], [5.387, 1.793, 5.5], [5.387, 5.385, 5.5], [5.387, 8.977, 5.5], [5.387, 12.569, 5.5], [5.387, 16.161, 5.5], [7.182, 17.957, 5.667], [7.182, 3.589, 5.667], [7.182, 7.181, 5.667], [7.182, 10.773, 5.667], [7.182, 14.365, 5.667], [3.59, 17.957, 5.667], [3.59, 3.589, 5.667], [3.59, 7.181, 5.667], [3.59, 10.773, 5.667], [3.59, 14.365, 5.667], [0.0, 0.0, 8.105], [0.0, 3.592, 8.105], [0.0, 7.184, 8.105], [0.0, 10.776, 8.105], [0.0, 14.368, 8.105], [3.592, 0.0, 8.105], [3.592, 3.592, 8.105], [3.592, 7.184, 8.105], [3.592, 10.776, 8.105], [3.592, 14.368, 8.105], [1.796, 1.796, 8.105], [1.796, 5.388, 8.105], [1.796, 8.98, 8.105], [1.796, 12.572, 8.105], [1.796, 16.164, 8.105], [5.388, 1.796, 8.105], [5.388, 5.388, 8.105], [5.388, 8.98, 8.105], [5.388, 12.572, 8.105], [5.388, 16.164, 8.105], [1.798, 1.795, 10.64], [1.798, 5.385, 10.645], [1.797, 8.978, 10.645], [1.797, 12.575, 10.646], [1.798, 16.165, 10.645], [5.389, 1.796, 10.644], [5.39, 5.39, 10.646], [5.39, 8.98, 10.641], [5.391, 12.57, 10.643], [5.39, 16.16, 10.647], [-0.007, -0.0, 10.692], [-0.005, 3.592, 10.694], [0.006, 7.183, 10.695], [0.012, 10.775, 10.693], [0.004, 14.367, 10.695], [3.602, -0.001, 10.694], [3.601, 3.592, 10.694], [3.59, 7.183, 10.695], [3.584, 10.775, 10.693], [3.593, 14.367, 10.694], [7.179, 17.961, 13.226], [7.18, 3.589, 13.228], [7.192, 7.184, 13.234], [7.196, 10.774, 13.233], [7.191, 14.367, 13.242], [3.603, 17.961, 13.234], [3.602, 3.589, 13.235], [3.592, 7.185, 13.232], [3.586, 10.775, 13.224], [3.595, 14.366, 13.234], [1.799, 1.794, 13.066], [1.8, 5.376, 13.095], [1.801, 8.975, 13.119], [1.8, 12.578, 13.118], [1.799, 16.172, 13.087], [5.393, 1.796, 13.121], [5.392, 5.397, 13.105], [5.392, 8.984, 13.07], [5.392, 12.564, 13.076], [5.392, 16.154, 13.112], [5.394, 15.391, 16.55], [8.995, 13.089, 16.546], [5.41, 19.845, 16.543], [8.971, 17.583, 16.562], [5.39, 24.306, 16.556], [8.975, 22.123, 16.559], [5.375, 28.834, 16.565], [8.998, 26.601, 16.546], [10.134, 15.344, 18.062], [6.544, 13.128, 18.048], [10.137, 19.852, 18.039], [6.535, 17.612, 18.084], [10.132, 24.354, 18.071], [6.537, 22.082, 18.08], [10.125, 28.827, 18.089], [6.544, 26.575, 18.046], [7.585, 15.359, 20.432], [3.993, 13.114, 20.432], [7.585, 19.849, 20.432], [3.993, 17.604, 20.432], [7.585, 24.339, 20.432], [3.993, 22.094, 20.432], [7.585, 28.829, 20.432], [3.993, 26.584, 20.432], [5.19, 15.359, 21.943], [8.782, 13.114, 21.943], [5.19, 19.849, 21.943], [8.782, 17.604, 21.943], [5.19, 24.339, 21.943], [8.782, 22.094, 21.943], [5.19, 28.829, 21.943], [8.782, 26.584, 21.943], [9.98, 15.359, 24.214], [6.388, 13.114, 24.214], [9.98, 19.849, 24.214], [6.388, 17.604, 24.214], [9.98, 24.339, 24.214], [6.388, 22.094, 24.214], [9.98, 28.829, 24.214], [6.388, 26.584, 24.214], [7.585, 15.359, 25.724], [3.993, 13.114, 25.724], [7.585, 19.849, 25.724], [3.993, 17.604, 25.724], [7.585, 24.339, 25.724], [3.993, 22.094, 25.724], [7.585, 28.829, 25.724], [3.993, 26.584, 25.724]]}, "run_times": ["search of a film's placings with PET-MAD (128 atoms): 88 s on 16 vCPUs (AMD EPYC).", "r²SCAN+rVV10 relaxation of a slab, 5 runs (48 to 128 atoms): 26 to 451 s each on 16 vCPUs (AMD EPYC).", "r²SCAN+rVV10 relaxation of a joined cell (128 atoms): 531 s on 16 vCPUs (Intel Xeon).", "r²SCAN+rVV10 relaxation of a bare slab, 2 runs (80 atoms): 38 to 51 s each on 16 vCPUs (AMD EPYC, Intel Xeon).", "r²SCAN+rVV10 relaxation of a bare film in the DFT code, 2 runs (48 atoms): 70 to 105 s each on 16 vCPUs (AMD EPYC, Intel Xeon).", "r²SCAN+rVV10 single point of a crystal (2 atoms): 4 s on 16 vCPUs (Intel Xeon).", "HSE06 single point of a crystal (2 atoms): 6 s on 16 vCPUs (Intel Xeon).", "r²SCAN+rVV10 single point of a joined cell (128 atoms): 93 s on 16 vCPUs (Intel Xeon)."]}